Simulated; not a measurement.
{"formula": "Ba7TiN6", "space_group": "Pbcn", "property": "refractive index and optical absorption", "method": {"name": "r²SCAN by independent particles, moved to HSE06's gap, without excitons, local fields, phonons or spin–orbit coupling", "program": "dft", "known_error": "In our tests on 54 crystals with direct gaps over 1.2 eV, it missed the refractive index measured below the gap by 3% on average, while Abbe numbers were about a quarter too high, and absorption near the edge was often only half the measured."}, "notes": ["The onsets share the error of HSE06's gap. In our tests on 150 semiconductors to which it gave 1 to 4 eV, HSE06 missed the measured gap by 0.3 eV on average, and was up to about 1 eV too narrow in ionic ones.", "The remaining notes are on the crystal's structure and ground state.", "The gap in r²SCAN is typically 20 to 30% too narrow, by our tests."], "structure": {"cell": {"a": 12.416, "b": 6.988, "c": 14.448}, "sites": [["Ba", "4c", 0, 0.0716, 0.25], ["Ba", "8d", 0.0338, 0.2424, 0.5201], ["Ba", "8d", 0.212, 0.4018, 0.1251], ["Ba", "8d", 0.2312, 0.3309, 0.8722], ["Ti", "4c", 0, 0.5788, 0.25], ["N", "8d", 0.0522, 0.419, 0.3507], ["N", "8d", 0.1177, 0.253, 0.7102], ["N", "8d", 0.1637, 0.1036, 0.0008]], "relaxed_in": "r²SCAN", "starting_structure": "a calculated one from the Materials Project"}, "values": {"refractive_index_at_long_wavelengths": 2.62, "electronic_permittivity": 6.88, "refractive_index_at_589_nm": 2.99, "refractive_index_at_589_nm_by_polarisation": {"along a": 2.98, "along b": 2.94, "along c": 3.06}, "birefringence_at_long_wavelengths": 0.04, "birefringence_at_589_nm": 0.117, "abbe_number": null, "onset_of_direct_absorption_at_1_per_μm_eV": 2.28, "onset_above_band_gap_eV": 0.21, "onset_of_direct_absorption_at_10_per_μm_eV": 2.69, "direct_absorption_at_589_nm_per_μm": 0, "efficiency_of_an_ideal_solar_cell_0.5_μm_thick_by_direct_absorption_percent": 15.4}, "ground_state": {"method": "r²SCAN", "program": "dft", "energy_above_hull_meV_per_atom": 35, "magnetic_order": "none"}, "notes_on_the_results": {"notes": ["Every transition is moved up by 0.47 eV, which makes the least direct gap 2.07 eV, as in HSE06. That is also its band gap.", "The transition across r²SCAN's least direct gap, at Γ, is forbidden or nearly so: its Kane energy 2|p|²/m is under 0.01 eV. The first transition at that point whose mean Kane energy is 1 eV or more lies 0.92 eV higher.", "The polarisations' onsets lie close together: their spread, from where one reaches 1 per μm to where all do, is 0.05 eV.", "Up to 9 eV, the mean ε₂, smoothed by 0.1 eV, has a peak of 7.9 at 4.2 eV.", "The mean index rises by 0.3430 from 656 to 486 nm, for an Abbe number of 5.8, which doesn't count, since the crystal absorbs at or near those wavelengths.", "Sunlight (AM1.5G) offers 13.0 mA/cm² above the band gap of 2.07 eV, of which a film 500 nm thick on a mirror, with no reflection at its front, absorbs 9.5. With only the radiative loss of a perfect absorber with that gap, a film's efficiency would be 15.4%."]}, "run_times": {"this_property": ["HSE06 single point with band energies (56 atoms, 4 k-points, bands at 6 k-points): 47 s on 32 vCPUs (Intel Xeon).", "r²SCAN single point with independent-particle optics (56 atoms, 16 k-points, 8-point k-mesh for the optics, 617 bands, k·p interpolation between the k-points): 3.8 min on 16 vCPUs (Intel Xeon).", "r²SCAN single point with independent-particle optics (56 atoms, 16 k-points, 1 k-point for the optics, 252 empty bands): 62 s on 16 vCPUs (AMD EPYC).", "Together these used 1.7 vCPU-hours."]}}